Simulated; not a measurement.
{"formula": "ScTiSnN", "space_group": "P6_3mc", "property": "band gap", "method": {"name": "HSE06, without phonons or spin–orbit coupling, but for the values that name the coupling", "program": "dft", "known_error": "In our tests HSE06 closed several narrow gaps, of up to 0.3 eV, and an optical one of 0.75 eV. A zero can also be false where the real crystal has a lower symmetry."}, "notes": ["The calculation keeps the crystal's symmetry, so it could miss a gap that needs orbitals or charges to order, or atoms to pair."], "values": {"band_gap_eV": 0.0, "band_gap_with_spin_orbit_eV": 0.0}, "structure": {"cell": {"a": 3.198, "c": 14.028}, "sites": [["Sc", "2b", "1/3", "2/3", 0], ["Ti", "2b", "1/3", "2/3", 0.3379], ["Sn", "2b", "1/3", "2/3", 0.6752], ["N", "2a", 0, 0, 0.4148]], "relaxed_in": "r²SCAN", "starting_structure": "a calculated one from the Open Quantum Materials Database"}, "ground_state": {"method": "r²SCAN", "program": "dft", "energy_above_hull_meV_per_atom": 51, "band_gap_eV": 0.0, "band_gap_with_spin_orbit_eV": 0.0, "magnetic_order": "none"}, "notes_on_the_results": {"notes": ["When HSE06 is made self-consistent with spin–orbit coupling, there is still no gap."]}, "run_times": {"this_property": ["HSE06 single point with band energies (8 atoms, 162 k-points, bands at 4 k-points): 54 s on 16 vCPUs (Intel Xeon).", "HSE06 single point (8 atoms, 162 k-points): 17 s on 16 vCPUs (Intel Xeon).", "r²SCAN+SOC single point with band energies (8 atoms, 363 k-points, with a search for the band edges over many further k-points): 14 s on 16 vCPUs (Intel Xeon).", "HSE06+SOC single point with band energies (8 atoms, 162 k-points, bands at 3 k-points): 7.8 min on 16 vCPUs (Intel Xeon).", "Together these used 2.5 vCPU-hours."]}}